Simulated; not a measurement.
{"title": "Y dissolved in RuTi", "series": ["Guests in RuTi, on the Ru site", "Guests in RuTi, on the Ti site", "Y in intermetallic compounds, on a host atom's site"], "method": "Plane-wave PAW DFT in our DFT code, in a neutral periodic cell of the ideal crystal, of fixed size, at 0 K, with no zero-point energy or spin–orbit coupling. The learned potential PET-OMat-S 1.0 proposed starting structures, and gives none of the values. r²SCAN relaxed them with quicker settings: a 2×2×2 k-mesh, a smearing of 0.2 eV, coarser grids, larger cores for a host's late metals, and plane waves that fade out around 390 eV. r²SCAN's energies are single points at those structures, on a 5×5×5 mesh (interpolated from a coarser one) with that cutoff at 450 eV and a search for lower electronic and magnetic states, and are extrapolated from a smearing of 0.1 eV to none. PBEsol, RPBE and optB86b-vdW gave single points on the coarse mesh, with spin only where r²SCAN has moments and with those structures stretched to each one's own lattice, and take r²SCAN's correction for the mesh.", "definitions": "A solution energy is that of putting one guest atom in the crystal, and is positive where that costs energy. The guest comes from hexagonal close-packed Y. A removed host atom goes to a reservoir at either of two limits. Each is where the host meets that pure element (hexagonal close-packed Ru; hexagonal close-packed Ti) or, if that comes first, where the other element's vacancies cost nothing. Each method has its own limits, which are named as in r²SCAN. These are outer bounds, which ignore antisites, the host's other compounds and any that the guest would form. A relaxation volume is by how much the defect would swell a free crystal, from the cell's pressure. The strain energy is roughly what that swelling would take off the solution energy, and hasn't been taken off. A route's highest saddle includes the making of any vacancy, and so is its activation energy in equilibrium, along its easiest direction. Routes and sites that aren't listed aren't compared, and may be lower.", "known_errors": "These solution energies haven't been checked against measurements. In compounds, activation energies were on average 51% off the measured ones, and 9 of 10 were too high. That misses our mark for the values. In tests, a final mesh 1.6 times as dense moved 9 solution energies by 0.03 eV on average (0.9% of their size, and 0.06 eV at most). Cells of twice the size moved 15 solution energies by 0.05 eV on average (1.4% of their size, and 0.19 eV at most). VASP in our DFT code's place moved 9 solution energies by 0.01 eV on average (0.3% of their size, and 0.03 eV at most).", "doubts": ["Some of these results are doubtful; see the notes after them."], "host": {"name": "RuTi", "structure": "CsCl type", "space_group": "Pm-3m (221)", "r²SCAN lattice constants, Å": [3.066, 3.066, 3.066], "r²SCAN bulk modulus, GPa": 229, "supercell": "108 sites, at least 13.01 Å from their images", "formation energy, eV per atom": {"r²SCAN": -0.85, "PBEsol": -0.75, "RPBE": -0.74, "optB86b-vdW": -0.76}, "r²SCAN mean Bader charges, e": {"Ru": -1.45, "Ti": 1.45}, "r²SCAN chemical potentials, in eV from the pure elements'": {"Ru-rich": {"Ru": 0.0, "Ti": -1.7}, "Ti-rich": {"Ru": -1.7, "Ti": 0.0}}}, "sites": {"on the Ru site": {"solution energy, eV": {"against pure Ru": {"r²SCAN": 4.77, "PBEsol": 4.2, "RPBE": 4.22, "optB86b-vdW": 4.13}, "Ru-rich": {"r²SCAN": 4.77, "PBEsol": 4.2, "RPBE": 4.22, "optB86b-vdW": 4.13}, "Ti-rich": {"r²SCAN": 3.07, "PBEsol": 2.69, "RPBE": 2.74, "optB86b-vdW": 2.6}}, "agreement": "r²SCAN, PBEsol, RPBE and optB86b-vdW put its value against pure Ru from 4.13 to 4.77 eV, a spread of 13% of r²SCAN's value.", "in r²SCAN": {"guest's nearest atoms' distances, Å": {"Ti": [2.77, 2.77, 2.77, 2.78, 2.78, 2.78, 2.78, 2.78], "Ru": [3.09, 3.09, 3.09, 3.09, 3.09, 3.1]}, "guest's Bader charge, e": 1.1, "guest's Bader volume, Å³": 13.9, "guest's moment, μB": 0.0, "relaxation volume, Å³": 12.5, "those distances in the perfect crystal, Å": {"Ti": [2.66, 2.66, 2.66, 2.66, 2.66, 2.66, 2.66, 2.66], "Ru": [3.07, 3.07, 3.07, 3.07, 3.07, 3.07]}, "guest's distance from the site, Å": 0.01, "largest move of a host atom, Å": 0.12, "strain energy of the fixed cell, eV": 0.07, "atoms around the guest (x y z from it, Å)": "Ti -1.60 -1.60 1.60; Ti 1.60 -1.60 1.60; Ti -1.60 1.61 1.60; Ti -1.60 -1.60 -1.61; Ti 1.60 1.60 1.60; Ti 1.60 -1.60 -1.61; Ti -1.60 1.60 -1.61; Ti 1.60 1.60 -1.61; Ru 0.00 0.00 3.09; Ru 0.00 -3.09 -0.01; Ru -3.09 0.00 0.00; Ru 3.09 0.00 -0.01; Ru 0.00 3.09 0.00; Ru 0.00 0.00 -3.10"}}, "on the Ti site": {"solution energy, eV": {"against pure Ti": {"r²SCAN": 1.95, "PBEsol": 1.84, "RPBE": 1.74, "optB86b-vdW": 1.7}, "Ru-rich": {"r²SCAN": 0.25, "PBEsol": 0.33, "RPBE": 0.26, "optB86b-vdW": 0.17}, "Ti-rich": {"r²SCAN": 1.95, "PBEsol": 1.84, "RPBE": 1.74, "optB86b-vdW": 1.7}}, "agreement": "r²SCAN, PBEsol, RPBE and optB86b-vdW put its value against pure Ti from 1.70 to 1.95 eV, a spread of 13% of r²SCAN's value.", "in r²SCAN": {"guest's nearest atoms' distances, Å": {"Ru": [2.75, 2.75, 2.75, 2.75, 2.75, 2.75, 2.75, 2.75], "Ti": [3.12, 3.12, 3.12, 3.12, 3.12, 3.12]}, "guest's Bader charge, e": 1.45, "guest's Bader volume, Å³": 12.2, "guest's moment, μB": 0.0, "relaxation volume, Å³": 9.6, "those distances in the perfect crystal, Å": {"Ru": [2.66, 2.66, 2.66, 2.66, 2.66, 2.66, 2.66, 2.66], "Ti": [3.07, 3.07, 3.07, 3.07, 3.07, 3.07]}, "guest's distance from the site, Å": 0.0, "largest move of a host atom, Å": 0.09, "strain energy of the fixed cell, eV": 0.04, "atoms around the guest (x y z from it, Å)": "Ru -1.59 -1.59 -1.59; Ru -1.59 -1.59 1.59; Ru -1.59 1.59 1.59; Ru 1.59 -1.59 -1.59; Ru -1.59 1.59 -1.59; Ru 1.59 1.59 -1.59; Ru 1.59 -1.59 1.59; Ru 1.59 1.59 1.59; Ti 0.00 0.00 3.12; Ti 0.00 0.00 -3.12; Ti -3.12 0.00 0.00; Ti 0.00 -3.12 0.00; Ti 3.12 0.00 0.00; Ti 0.00 3.12 0.00"}}}, "compared": {"Ru-rich": {"lowest of these sites": {"r²SCAN": "Ti site", "PBEsol": "Ti site", "RPBE": "Ti site", "optB86b-vdW": "Ti site"}, "each route's highest saddle over the guest on its lowest site, eV": {"by Ru vacancies": {"r²SCAN": 10.56, "PBEsol": 10.02, "RPBE": 9.52, "optB86b-vdW": 9.91}, "by Ti vacancies": {"r²SCAN": 4.57, "PBEsol": 4.62, "RPBE": 4.16, "optB86b-vdW": 4.31}}, "lowest of these routes": {"r²SCAN": "by Ti vacancies", "PBEsol": "by Ti vacancies", "RPBE": "by Ti vacancies", "optB86b-vdW": "by Ti vacancies"}}, "Ti-rich": {"lowest of these sites": {"r²SCAN": "Ti site", "PBEsol": "Ti site", "RPBE": "Ti site", "optB86b-vdW": "Ti site"}, "each route's highest saddle over the guest on its lowest site, eV": {"by Ru vacancies": {"r²SCAN": 5.47, "PBEsol": 5.49, "RPBE": 5.08, "optB86b-vdW": 5.32}, "by Ti vacancies": {"r²SCAN": 6.27, "PBEsol": 6.13, "RPBE": 5.64, "optB86b-vdW": 5.84}}, "lowest of these routes": {"r²SCAN": "by Ru vacancies", "PBEsol": "by Ru vacancies", "RPBE": "by Ru vacancies", "optB86b-vdW": "by Ru vacancies"}}}, "notes_on_the_results": {"doubts": ["In r²SCAN the guest and a vacancy on the Ru sites still attract by 0.53 eV when 5.31 Å apart. If that comes from the cell's size, that site's solution, binding and activation energies are off by up to as much.", "The route by Ru vacancies has doubts, which its own record lists.", "The route by Ti vacancies has doubts, which its own record lists."]}, "run_times": ["r²SCAN relaxation of the perfect supercell, in our DFT code (108 atoms): 68 s on 16 vCPUs (AMD EPYC).", "r²SCAN single points at the full cutoff, on the fine mesh with a search for lower electronic states, and on the coarse mesh, in our DFT code (108 atoms): 961 s on 16 vCPUs (AMD EPYC).", "single points in PBEsol, RPBE, optB86b-vdW, in our DFT code (108 atoms): 217 s on 8 vCPUs (AMD EPYC).", "relaxations of a reference crystal or molecule in each functional, in our DFT code, 8 runs (2 atoms): 6 to 14 s each on 8 vCPUs (AMD EPYC).", "a search for single sites' forms with the learned potential PET-OMat-S 1.0, which only proposes structures, 2 runs (108 atoms): 37 to 39 s each on 4 vCPUs (Intel Xeon).", "r²SCAN relaxations of one site, in our DFT code, 2 runs (108 atoms): 111 to 139 s each on 8 vCPUs (AMD EPYC 9755).", "r²SCAN single points at the full cutoff, on the fine mesh with a search for lower electronic states, and on the coarse mesh, in our DFT code, 2 runs (108 atoms): 44 to 76 s each on one H100.", "single points in PBEsol, RPBE, optB86b-vdW, in our DFT code, 2 runs (108 atoms): 17 to 18 s each on one H100."]}